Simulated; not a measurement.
{"formula": "C14H10Br2Cu2N4", "space_group": "C2/c", "property": "spin–orbit splittings at the band edges", "method": {"name": "r²SCAN with spin–orbit coupling", "program": "dft", "known_error": "In our tests on 11 semiconductors with no atom heavier than tellurium, r²SCAN's split-off energies were typically 5% under the measured ones (in Carrier and Wei, arXiv:cond-mat/0403409), while its gaps are usually too narrow, and its spin splittings have had only one test against measurement (Sakano et al., arXiv:1205.3005)."}, "notes": ["The bands, and so the gap, were made self-consistent with spin–orbit coupling, with no atom moved.", "The crystal has an inversion, which with time reversal keeps every level twofold, so no band's spins are split.", "Coordinates of k are in the reciprocal axes of the conventional cell.", "The remaining notes are on the crystal's structure and ground state.", "r²SCAN binds monovalent Cu in halides too weakly against divalent Cu and the metal, by 0.3 to 0.5 eV for each Cu atom in our tests against measurement. So it makes the real CuCl, CuBr and CuI unstable, and halides with less Cu too stable.", "r²SCAN+rVV10 puts Cu's and Ag's filled d levels too high, so such a compound's gap is typically 0.6 to 1.1 eV too narrow, and can close."], "values": {"r²SCAN_gap_without_the_coupling_eV": 0.77, "r²SCAN_gap_with_the_coupling_eV": 0.76, "valence_top_at": "zone-boundary point k = (0, 1, 0)", "conduction_bottom_at": "zone-boundary point k = (0, 1, 0)", "valence_spin_splitting_meV": 0, "valence_spin_splitting_coefficient_α_eV_Å": 0, "conduction_spin_splitting_meV": 0, "conduction_spin_splitting_coefficient_α_eV_Å": 0}, "structure": {"cell": {"a": 10.616, "b": 16.894, "c": 9.164, "beta": 112.8}, "sites": [["Cu", "8f", 0.02, 0.1578, 0.1233], ["C", "8f", 0.0017, 0.0735, 0.8263], ["C", "8f", 0.0206, 0.2098, 0.8331], ["C", "8f", 0.0727, 0.2777, 0.9394], ["C", "8f", 0.1266, 0.3252, 0.1937], ["C", "8f", 0.1272, 0.3452, 0.8986], ["C", "8f", 0.1727, 0.3963, 0.1576], ["C", "8f", 0.1733, 0.4062, 0.0072], ["N", "8f", 0.0194, 0.1408, 0.9076], ["N", "8f", 0.0735, 0.268, 0.0862], ["H", "8f", -0.0045, 0.0185, 0.884], ["H", "8f", 0.1308, 0.3131, 0.3117], ["H", "8f", 0.1349, 0.3496, 0.7846], ["H", "8f", 0.2095, 0.4423, 0.2465], ["H", "8f", 0.2132, 0.4601, 0.9774], ["Br", "8f", 0.1952, 0.1108, 0.3757]], "relaxed_in": "r²SCAN+rVV10", "starting_structure": "a measured one from the Crystallography Open Database"}, "ground_state": {"method": "r²SCAN+rVV10", "program": "dft", "energy_above_hull_meV_per_atom": 246, "magnetic_order": "none"}, "notes_on_the_results": {"notes": ["Without the coupling, neither edge is a threefold level that lies clear of the other bands, so no split-off energy is given."]}, "run_times": {"this_property": ["r²SCAN single point, 2 runs (64 atoms): 14 s (18 k-points) and 19 s (60 k-points) on 16 vCPUs (AMD EPYC).", "r²SCAN single point with band energies, 2 runs (64 atoms, 36 k-points): 16 s (bands at 6 k-points) and 35 s (bands at 72 k-points) on 16 vCPUs (AMD EPYC).", "r²SCAN+SOC single point with band energies (64 atoms, 3×3×3 k-mesh, with a search for the band edges over many further k-points): 42 s on 16 vCPUs (Intel Xeon).", "Together these used 34 vCPU-minutes."]}}